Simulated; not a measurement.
{"formula": "ScCo2As2", "space_group": "P4/nmm", "property": "relaxed structure and formation energy", "method": {"name": "r²SCAN", "program": "dft", "known_error": "On magnetic metals in our tests, it missed measured formation enthalpies by 0.08 eV per atom and volumes by 2% on average. Its competing phases and elements may have used any of our builds. Put on one zero, their energies agreed within 0.13 meV per atom in nine of ten, but about one magnetic run in fifty ended in another state."}, "notes": ["A learned potential took the relaxation's first steps, and DFT finished it. No distortion of lower symmetry was looked for, except any that an order of spins or orbitals brings, so the crystal may be unstable against one.", "The hull is built from a list of measured and predicted phases of these elements, in the same method. Most of those were relaxed by a learned potential and then loosely by DFT, which in a few left the potential's cell as it was.", "In our tests the cohesive energies of 22 transition metals missed by 0.4 eV per atom on average, and a compound carries its elements' errors in proportion.", "The states at the Fermi level are averaged over about 0.1 eV.", "A label such as Co1 counts that element's sites, in the structure's order.", "The formation energy is relative to hcp Sc (ferromagnetic in r²SCAN, unlike the real metal; the moments lower that metal by about 40 meV per Sc atom), ferromagnetic fcc Co (lower in r²SCAN than its usual form) and black As (not its usual form).", "Our list of phases has no other structure of this formula, so none was compared.", "r²SCAN puts the magnetic metals Cr, Fe and Co too low in energy beside many of their compounds, so one that has been made can seem unstable, most of all where that element is among its competing phases. In our tests, the formation energies of CoSb, Co₂P, Zr₂Co, HfCo₂, FeGe, FeSi and Cr₃Si lay about 0.1 to 0.2 eV per atom above measured ones, but those of Pt's alloys with Cr or Fe (CrPt₃, FePt, FePt₃ and Fe₃Pt) lay about as far below.", "r²SCAN can give a metal moments that are too large, or that the real one lacks, and can choose the wrong order."], "caution": "Some of these results are doubtful; see the notes after them.", "structure": {"origin_choice": 2, "cell": {"a": 3.995, "c": 9.145}, "sites": [["Sc", "2c", 0.25, 0.25, 0.2503], ["Co", "2a", 0.75, 0.25, 0], ["Co", "2c", 0.25, 0.25, 0.6185], ["As", "2b", 0.75, 0.25, 0.5], ["As", "2c", 0.25, 0.25, 0.865]], "relaxed_in": "r²SCAN", "before_relaxation": {"source": "a calculated one from the Alexandria database", "space_group": "P4/nmm", "origin_choice": 2, "cell": {"a": 3.99, "c": 9.375}, "sites": [["Sc", "2c", 0.25, 0.25, 0.2467], ["Co", "2a", 0.75, 0.25, 0], ["Co", "2c", 0.25, 0.25, 0.6233], ["As", "2b", 0.75, 0.25, 0.5], ["As", "2c", 0.25, 0.25, 0.8644]]}}, "values": {"formation_energy_eV_per_atom": -0.555, "energy_above_hull_meV_per_atom": 166, "cohesive_energy_eV_per_atom": 4.4, "band_gap_eV": 0.0, "states_at_fermi_level_per_eV_per_atom": 0.49, "unenhanced_sommerfeld_coefficient_mJ_per_K2_per_mol_of_atoms": 1.16, "density_g_per_cm3": 7.11, "volume_Å3_per_atom": 14.6, "magnetic_order": "ferromagnetic", "kind_of_order_is_decided_in_this_method": false, "net_moment_μB_per_formula_unit": 0.71, "dimensions_of_bonding": 3, "is_polar": false, "nearest_neighbours_Å": {"Co–As": 2.25, "Sc–As": 3.02}, "neighbours": {"Sc": "8 As (4 at 3.02 and 4 at 3.03 Å) and 8 Co (4 at 3.04 and 4 at 3.07 Å) [1 more As at 3.52 Å]", "Co1": "4 As at 2.35 Å, 4 Co at 2.83 Å and 4 Sc at 3.04 Å [CoAs₄ tetrahedron, angles 106 to 117°]", "Co2": "5 As (1 at 2.25 and 4 at 2.27 Å) and 4 Sc at 3.07 Å [distorted CoAs₅ square pyramid]", "As1": "4 Co at 2.27 Å, 4 As at 2.83 Å and 4 Sc at 3.03 Å", "As2": "5 Co (1 at 2.25 and 4 at 2.35 Å) and 4 Sc at 3.02 Å"}, "shortest_distances_of_other_pairs_Å": {"Sc–Sc": 4.0}, "lowest_mixture_of_other_formulas": [{"formula": "ScAs", "space_group": "Fm-3m", "share_of_atoms": 0.4, "formation_energy_eV_per_atom": -1.593, "structure_is_from": "the Materials Project"}, {"formula": "CoAs2", "space_group": "P2_1/c", "share_of_atoms": 0.3, "formation_energy_eV_per_atom": -0.277, "structure_is_from": "the Materials Project"}, {"formula": "Co", "share_of_atoms": 0.3}], "energy_above_that_mixture_meV_per_atom": 166}, "notes_on_the_results": {"notes": ["Through its 8 As, Sc shares faces with 4 Sc and 5 Co, edges with 4 Sc and 4 Co, and corners with 4 Sc and 12 Co. Through its 4 As, Co1 shares edges with 4 Sc and 4 Co, and corners with 8 Sc and 8 Co (Co–As–Co 117 to 122°). Through its 5 As, Co2 shares faces with 5 Sc, edges with 4 Co, and corners with 4 Sc and 8 Co (Co–As–Co 122 to 123°).", "The magnetic order is undecided, since the lowest states are too close to rank with confidence."]}, "run_times": {"relaxation_and_ground_state": ["The learned potential PET-OMat, first guess at the structure, which DFT may not use (10 atoms): 10 s on 4 vCPUs (AMD EPYC).", "r²SCAN single point, 5 runs (10 atoms): from 14 s (256 k-points, light settings) to 55 s (588 k-points, spin-polarised) on 4 vCPUs (Intel Xeon), summing to 2.5 min.", "r²SCAN single point, 13 runs (spin-polarised): from 10 s (20 atoms, 128 k-points, light settings) to 3.5 min (40 atoms, 256 k-points) on 16 vCPUs, summing to 14 min.", "r²SCAN relaxation, 4 runs (spin-polarised, 6 steps): from 18 s (10 atoms, 256 k-points) to 2.5 min (40 atoms, 72 k-points) on 16 vCPUs, summing to 4.8 min.", "r²SCAN single point with band energies (10 atoms, 1,024 k-points, bands at 160 k-points, spin-polarised): 41 s on 16 vCPUs (Intel Xeon).", "Together these used 5.2 vCPU-hours."]}}